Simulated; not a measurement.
{"formula": "SnO2", "space_group": "P4_2/mnm", "property": "a dopant's or impurity's charge states, levels and formation energy", "of": {"defect": "Zn on Sn's site"}, "series": ["Guests on Sn's site in SnO2 (P4_2/mnm)", "Zn on Sn's site in different crystals"], "results": {"r²SCAN": {"method": {"name": "r²SCAN supercell at one k-point, searched from several starting structures in PBEsol, with more supplied afterwards, corrected for its size, and set against HSE06's band edges, with the energies of the states that are stable or nearly so from a larger supercell of 144 atoms", "program": "VASP 6.6.1 for the supercells and the alignment of the band edges, and our DFT code for the host's permittivities, gap in HSE06 and competing phases, with our own scripts for the search, the relaxations and the size correction", "known_error": "As it's run here, against 16 measured levels of s and p elements on a site (12 in Si or Ge), this method was 0.09 eV off on average, or 7% of the gap (34% at worst), where guessing mid-gap is 31% off. That passed our mark. It gave no value for 2 more. The tests of the method as it's run here weren't blind: the calculation, and our rules for which values count, were refined after results on those cases had been seen, though nothing was fitted to them. Localised holes have come out as much as 0.8 eV too deep, which for Zn in Ga₂O₃ was 108% of the measured depth. Formation energies were checked only for 8 interstitial 3d metals in Si, and were 0.43 eV (16%) from measured ones on average, and mostly too low.", "formation_energies": "They are VASP's, all raised by 0.06 eV, which is our DFT code's difference from it on single points at a charge of −2, each with its own elements. That is because VASP's PAW files here are lighter."}, "values": {"host_band_gap_in_HSE06_eV": 2.85, "stable_charges": [1, -1, -2], "further_charges_may_be_stable": true, "transition_levels": [{"charges": "+1/-1", "above_valence_band_eV": null, "below_conduction_band_eV": null}, {"charges": "-1/-2", "rests_on": "the carrier's orbital in the distorted cell without it, which avoids self-interaction", "above_valence_band_eV": 1.65, "below_conduction_band_eV": 1.21, "kind": "hole localised at the defect"}], "formation_energy_with_fermi_level_at_valence_band_top_eV": {"+1": 3.77, "-1": 5.24, "-2": 6.88}, "formation_energy_with_fermi_level_in_mid_gap_eV": 3.81, "growth_for_these_energies": {"favours_the_defect": "most", "chemical_potentials_from_elements_at_0_K_eV": {"Zn": -2.18, "Sn": -3.41}, "in_equilibrium_with": ["O₂ gas at 1000 K and 1 bar", "solid ZnO from the Materials Project"]}, "unpaired_electrons": {"+1": 1, "-1": 1, "-2": 0}}, "bader_charges": {"method": "Bader's partition of r²SCAN's density in our DFT code, on VASP's structures and spins, in units of e. They are usually much smaller than formal charges.", "by_the_cell's_charge": {"+2": {"guest": 1.37, "atom_that_it_replaces": 2.63, "nearest_neighbours": [{"element": "O", "count": 3, "mean_charge": -1.28, "in_the_perfect_crystal": -1.31}]}, "+1": {"guest": 1.45, "atom_that_it_replaces": 2.63, "nearest_neighbours": [{"element": "O", "count": 5, "mean_charge": -1.1, "in_the_perfect_crystal": -1.31}]}, "−2": {"guest": 1.43, "atom_that_it_replaces": 2.63, "nearest_neighbours": [{"element": "O", "count": 6, "mean_charge": -1.3, "in_the_perfect_crystal": -1.31}]}}}, "second_code": {"method": "Our DFT code repeated the stable states in r²SCAN as single points on VASP's structures and spins, with its own PAW files and its own energies of the elements. It then searched each for a lower electronic state, with the spin free and the atoms held. The structures, the band edges, any change in a larger supercell and any hydrogen-like estimate are taken from the first calculation, so those aren't checked. For a localised carrier only the closed shell at its structure was repeated, since its energy is taken from that.", "levels_above_valence_band": {"(−1/−2)": {"VASP_eV": 1.65, "dft_eV": 1.57, "difference_as_percent_of_the_gap": -2.5}}, "formation_energy_from_the_elements_in_mid_gap": {"VASP_eV": 4.98, "dft_eV": 5.04, "difference_as_percent": 1.2}, "search_by_charge": {"+2": "It found no state more than 0.05 eV lower.", "+1": "It found no state more than 0.05 eV lower.", "−2": "It found no state more than 0.05 eV lower."}}}, "HSE06": {"method": {"name": "HSE06 supercell at one k-point, with the atoms relaxed from where r²SCAN left them after a search in PBEsol, and also from where the other hybrid did, and from the structures that were supplied afterwards, and corrected for its size, with r²SCAN's changes of energy in a larger supercell of 144 atoms", "program": "Our DFT code, after the semilocal runs in VASP 6.6.1, with our own scripts for the search, the relaxations and the size correction", "known_error": "As it's run here, against 18 measured levels of s and p elements on a site (13 in Si or Ge), this method was 0.08 eV off on average, or 9% of the gap (36% at worst), and mostly too high, where guessing mid-gap is 32% off. That passed our mark. The tests of the method as it's run here weren't blind: the calculation, and our rules for which values count, were refined after results on those cases had been seen, though nothing was fitted to them. It usually binds a localised hole less deeply than the study in r²SCAN does."}, "values": {"host_band_gap_eV": 2.86, "stable_charges": [1, -1, -2], "further_charges_may_be_stable": true, "transition_levels": [{"charges": "+1/-1", "above_valence_band_eV": 1.07, "below_conduction_band_eV": 1.79}, {"charges": "-1/-2", "above_valence_band_eV": 1.1, "below_conduction_band_eV": 1.76}]}}, "DD-RSH-CAM": {"method": {"name": "DD-RSH-CAM supercell at one k-point, with the atoms relaxed from where r²SCAN left them after a search in PBEsol, and also from where the other hybrid did, and from the structures that were supplied afterwards, and corrected for its size, with r²SCAN's changes of energy in a larger supercell of 144 atoms", "program": "Our DFT code, after the semilocal runs in VASP 6.6.1, with our own scripts for the search, the relaxations and the size correction", "known_error": "As it's run here, against 16 measured levels of s and p elements on a site (13 in Si or Ge), this method was 0.10 eV off on average, or 10% of the gap (42% at worst), and mostly too high, where guessing mid-gap is 31% off. That passed our mark. It gave no value for 2 more. The tests of the method as it's run here weren't blind: the calculation, and our rules for which values count, were refined after results on those cases had been seen, though nothing was fitted to them. Localised holes have come out over 1 eV too deep, which for Li in MgO is over 150% of the measured depth."}, "values": {"host_band_gap_eV": 4.14, "stable_charges": null, "transition_levels": [{"charges": "0/-1", "above_valence_band_eV": 2.04, "below_conduction_band_eV": 2.1}, {"charges": "-1/-2", "above_valence_band_eV": 2.61, "below_conduction_band_eV": 1.54}], "capture_of_a_carrier": {"charge_before": 0, "captures": "electron", "zero_phonon_line_eV": 2.1, "relaxation_energy_eV": 1.3, "mean_phonon_energy_meV": 54, "huang_rhys_factor": 24.3, "classical_barrier_to_nonradiative_capture_eV": 0.12, "emission_peak_if_radiative_eV": 0.8, "emission_width_at_300_K_eV": 0.71}}}}, "agreement": "The functionals r²SCAN and HSE06 agree that this defect can turn positive (a donor level) or negative (an acceptor level), and that it is stable at a charge of +1, −1 and −2. A level counts here however deep it is, and needn't dope the crystal. Further charges may be stable in each. The defect has no settled list of charges in DD-RSH-CAM. The one level that can be compared is (−1/−2): r²SCAN, HSE06 and DD-RSH-CAM put it 58%, 38% and 63% of the way up their gaps, and differ by 25% of the gap. Levels that aren't settled in r²SCAN are left out of this comparison, and may differ more. These results aren't independent: they share the structures that were supplied, the hybrids otherwise start from r²SCAN's structures and spins, or from each other's, and try no other charge, and r²SCAN takes HSE06's band edges. At a charge of 0 their spins differ, with a net moment of 2 μB in r²SCAN, 0 μB in HSE06 and 2 μB in DD-RSH-CAM.", "formation_energy_from_the_elements_in_mid_gap": {"about": "The guest comes from its element at 0 K, and any atom that it replaces returns to its own, so no compound limits their chemical potentials. The Fermi level is in the middle of HSE06's gap, and each method has its own lowest charge there. The elements have r²SCAN's structures and magnetic orders in each method, but for weak moments and moves worth under 0.05 eV, and any change that r²SCAN found in a larger supercell is added in each. Unless it's noted otherwise, the r²SCAN and rev-vdW-DF2 values are VASP's, shifted by our DFT code's difference from it on single points in r²SCAN. The HSE06 value comes from the same code and supercells as its levels, with no dispersion forces. The rev-vdW-DF2 value comes from single points in VASP on r²SCAN's structures and spins, at each charge within 0.5 eV of the lowest in r²SCAN. HSE06's and rev-vdW-DF2's formation energies haven't been checked against measurements. The charge in mid-gap is −1 in r²SCAN, −2 in HSE06.", "r²SCAN": {"program": "VASP, shifted towards our DFT code", "charge": -1, "energy_eV": 5.04}, "HSE06": {"program": "our DFT code", "charge": -2, "energy_eV": 4.97, "by_charge_with_fermi_level_at_valence_band_top_eV": {"+1": 4.59, "−1": 6.74, "−2": 7.84}}, "rev-vdW-DF2": {"no_value": "In r²SCAN the state in mid-gap has a localised carrier that this functional isn't expected to hold, so it wasn't run."}, "agreement": {"on_the_sign": "they agree", "spread_eV": 0.07, "spread_as_percent_of_the_mean_size": 1}}, "explaining_quantities": {"about": "These are for the first supercell, and the charges that came out stable, except those whose energy is only an estimate. Each functional relaxes from the last one's structure, and stops once it's predicted to gain under 8 meV more (16 in r²SCAN, after its first step), so distances may be a few hundredths of an Å off its own minimum, or still the last one's. One k-point can split bonds that should be equal, by as much as 6% for a soft centre in a narrow gap, and so a splitting of that size doesn't show a real distortion. A guest's move off its site may be false too. Orbitals are Kohn–Sham ones at the supercell's one k-point, which misses the band edges, and count from that functional's own valence-band top with no correction for the cell's charge, so they aren't transition levels. The nearest atoms needn't all be bonded.", "host_band_edges_on_r²SCAN's_structure_with_the_mean_potentials_aligned": {"r²SCAN": {"valence_band_top_eV": 0.0, "conduction_band_bottom_eV": 1.8}, "HSE06": {"valence_band_top_eV": -0.92, "conduction_band_bottom_eV": 1.93}}, "host_static_permittivity_in_r²SCAN_principal_values": [9.6, 12.0, 12.0], "r²SCAN": {"moments_and_shares": "within VASP's atomic spheres", "nearest_atoms_of_the_replaced_atom_Å": {"O": [2.06, 2.06, 2.07, 2.07, 2.07, 2.07]}, "by_charge": {"+2": {"is_settled": false, "no_atom_moved_in_this_functional": true, "nearest_atoms_Å": {"O": [1.87, 1.87, 1.9, 2.39, 2.57, 2.64]}, "guest_off_its_site_Å": 0.82, "largest_move_of_a_host_atom_Å": 1.29, "the_cell's_moment_μB": 2, "moment_on_the_guest_μB": 0.01, "highest_filled_orbital": {"eV": -0.11, "percent_on_the_guest": 8}, "lowest_empty_orbital": {"eV": 0.41, "percent_on_the_guest": 1}}, "+1": {"nearest_atoms_Å": {"O": [1.91, 1.94, 2.02, 2.05, 2.1, 2.44]}, "guest_off_its_site_Å": 0.33, "largest_move_of_a_host_atom_Å": 1.25, "the_cell's_moment_μB": 1, "moment_on_the_guest_μB": 0.08, "highest_filled_orbital": {"eV": -0.05, "percent_on_the_guest": 3}, "lowest_empty_orbital": {"eV": 0.3, "percent_on_the_guest": 12}}, "-1": {"nearest_atoms_Å": {"O": [2.0, 2.0, 2.04, 2.04, 2.07, 2.08]}, "guest_off_its_site_Å": 0.0, "largest_move_of_a_host_atom_Å": 0.06, "percent_of_the_trapped_carrier_on_the_guest": 37}, "-2": {"no_atom_moved_in_this_functional": true, "nearest_atoms_Å": {"O": [2.06, 2.08, 2.09, 2.1, 2.1, 2.1]}, "guest_off_its_site_Å": 0.01, "largest_move_of_a_host_atom_Å": 0.05, "the_cell's_moment_μB": 0, "highest_filled_orbital": {"eV": 0.41, "percent_on_the_guest": 29}, "lowest_empty_orbital": {"eV": 2.93, "percent_on_the_guest": 1}}}}, "HSE06": {"moments_and_shares": "Hirshfeld's and Voronoi's, in our DFT code", "nearest_atoms_of_the_replaced_atom_Å": {"O": [2.06, 2.06, 2.06, 2.06, 2.06, 2.06]}, "by_charge": {"+2": {"is_settled": false, "nearest_atoms_Å": {"O": [1.87, 1.87, 1.9, 2.42, 2.62, 2.66]}, "guest_off_its_site_Å": 0.83, "largest_move_of_a_host_atom_Å": 1.37, "the_cell's_moment_μB": 2, "moment_on_the_guest_μB": 0.02, "highest_filled_orbital": {"eV": -0.08, "percent_on_the_guest": 1}, "lowest_empty_orbital": {"eV": 2.07, "percent_on_the_guest": 0}}, "+1": {"nearest_atoms_Å": {"O": [1.89, 1.91, 2.04, 2.17, 2.21, 2.51]}, "guest_off_its_site_Å": 0.46, "largest_move_of_a_host_atom_Å": 1.38, "the_cell's_moment_μB": 1, "moment_on_the_guest_μB": 0.03, "highest_filled_orbital": {"eV": -0.03, "percent_on_the_guest": 2}, "lowest_empty_orbital": {"eV": 2.46, "percent_on_the_guest": 4}}, "-1": {"nearest_atoms_Å": {"O": [2.05, 2.05, 2.07, 2.08, 2.1, 2.1]}, "guest_off_its_site_Å": 0.0, "largest_move_of_a_host_atom_Å": 0.04, "the_cell's_moment_μB": 1, "moment_on_the_guest_μB": 0.14, "highest_filled_orbital": {"eV": 0.12, "percent_on_the_guest": 9}, "lowest_empty_orbital": {"eV": 0.95, "percent_on_the_guest": 16}}, "-2": {"nearest_atoms_Å": {"O": [2.09, 2.1, 2.11, 2.12, 2.12, 2.12]}, "guest_off_its_site_Å": 0.01, "largest_move_of_a_host_atom_Å": 0.06, "the_cell's_moment_μB": 0, "highest_filled_orbital": {"eV": 0.25, "percent_on_the_guest": 14}, "lowest_empty_orbital": {"eV": 4.02, "percent_on_the_guest": 1}}}}, "DD-RSH-CAM": {"moments_and_shares": "Hirshfeld's and Voronoi's, in our DFT code", "nearest_atoms_of_the_replaced_atom_Å": {"O": [2.06, 2.06, 2.06, 2.06, 2.07, 2.07]}, "by_charge": {"+2": {"is_settled": false, "nearest_atoms_Å": {"O": [1.88, 1.88, 1.9, 2.47, 2.63, 2.75]}, "guest_off_its_site_Å": 0.92, "largest_move_of_a_host_atom_Å": 1.47, "the_cell's_moment_μB": 2, "moment_on_the_guest_μB": 0.01, "highest_filled_orbital": {"eV": 0.01, "percent_on_the_guest": 0}, "lowest_empty_orbital": {"eV": 4.41, "percent_on_the_guest": 0}}, "0": {"is_settled": false, "nearest_atoms_Å": {"O": [1.96, 1.99, 2.09, 2.13, 2.28, 2.3]}, "guest_off_its_site_Å": 0.28, "largest_move_of_a_host_atom_Å": 0.14, "the_cell's_moment_μB": 2, "moment_on_the_guest_μB": 0.01, "highest_filled_orbital": {"eV": -0.01, "percent_on_the_guest": 2}, "lowest_empty_orbital": {"eV": 3.97, "percent_on_the_guest": 1}}, "-1": {"is_settled": false, "nearest_atoms_Å": {"O": [2.03, 2.11, 2.11, 2.11, 2.14, 2.24]}, "guest_off_its_site_Å": 0.13, "largest_move_of_a_host_atom_Å": 0.14, "the_cell's_moment_μB": 1, "moment_on_the_guest_μB": 0.0, "highest_filled_orbital": {"eV": 0.11, "percent_on_the_guest": 6}, "lowest_empty_orbital": {"eV": 4.26, "percent_on_the_guest": 1}}, "-2": {"is_settled": false, "nearest_atoms_Å": {"O": [2.11, 2.12, 2.13, 2.13, 2.13, 2.13]}, "guest_off_its_site_Å": 0.01, "largest_move_of_a_host_atom_Å": 0.07, "the_cell's_moment_μB": 0, "highest_filled_orbital": {"eV": 0.19, "percent_on_the_guest": 6}, "lowest_empty_orbital": {"eV": 5.37, "percent_on_the_guest": 1}}}}}, "structure": {"host": {"relaxed_in": "r²SCAN", "relaxed_by": "our DFT code", "cell": {"a": 4.759, "c": 3.201}, "sites": [["Sn", "2a", 0, 0, 0], ["O", "4f", 0.3059, 0.3059, 0]], "starting_structure": "a measured one from the Crystallography Open Database"}, "defect_in_r²SCAN": {"supercell_vectors_Å": [[9.519, 0.0, 0.0], [0.0, 9.519, 0.0], [0.0, 0.0, 9.603]], "the_16_nearest_atoms_from_the_guest_by_charge_Å": {"+2, not settled": [["O", -0.06, 0.9, -1.63], ["O", -0.64, -1.76, 0.05], ["O", -0.13, 0.82, 1.71], ["O", 2.28, 0.17, 0.7], ["O", 1.7, -1.14, -1.56], ["O", 1.98, -0.79, 1.56], ["O", -2.44, 1.23, 0.04], ["Sn", -1.59, 2.25, -1.58], ["Sn", -1.59, 2.23, 1.66], ["O", -0.69, 3.15, 0.04], ["Sn", 0.78, -0.12, -3.15], ["Sn", 0.71, -0.06, 3.29], ["Sn", -1.58, -2.59, -1.54], ["Sn", -1.58, -2.59, 1.64], ["O", -0.62, -1.62, -3.12], ["O", -3.03, -1.1, -1.56]], "+1": [["O", -1.15, -1.52, 0.12], ["O", -0.59, 1.03, -1.53], ["O", -0.64, 0.89, 1.7], ["O", 1.8, 0.46, 0.86], ["O", 1.23, -0.87, -1.46], ["O", 1.56, -0.6, 1.78], ["Sn", 0.32, 0.02, -3.04], ["O", -3.01, 1.47, 0.1], ["Sn", 0.21, 0.12, 3.37], ["Sn", -2.05, -2.37, -1.48], ["Sn", -2.07, 2.39, -1.5], ["O", -1.17, 3.33, 0.11], ["Sn", -2.06, 2.37, 1.7], ["Sn", -2.07, -2.39, 1.7], ["O", -1.13, -1.45, -3.08], ["O", 1.74, -3.27, 0.15]], "-1": [["O", 0.9, -0.9, 1.55], ["O", -0.9, 0.9, -1.55], ["O", -0.92, 0.91, 1.57], ["O", 0.92, -0.92, -1.58], ["O", 1.46, 1.47, 0.0], ["O", -1.46, -1.47, 0.0], ["Sn", -0.01, 0.01, 3.16], ["Sn", 0.01, -0.01, -3.16], ["O", -1.47, 3.32, 0.0], ["O", 1.47, -3.32, 0.0], ["O", -3.33, 1.47, 0.0], ["O", 3.32, -1.47, 0.0], ["Sn", 2.36, 2.36, 1.58], ["Sn", 2.36, 2.35, -1.58], ["Sn", -2.36, 2.35, -1.58], ["Sn", 2.35, -2.36, 1.58]], "-2": [["O", 1.46, 1.46, -0.01], ["O", -1.46, -1.48, -0.01], ["O", -0.94, 0.92, 1.62], ["O", 0.94, -0.94, 1.62], ["O", -0.94, 0.93, -1.63], ["O", 0.93, -0.94, -1.63], ["Sn", 0.0, -0.01, 3.15], ["Sn", 0.0, -0.01, -3.16], ["O", -1.48, 3.33, 0.0], ["O", -3.34, 1.47, -0.01], ["O", 3.33, -1.49, 0.0], ["O", 1.48, -3.34, 0.0], ["Sn", 2.35, 2.34, 1.57], ["Sn", 2.35, 2.34, -1.58], ["Sn", -2.35, 2.34, 1.59], ["Sn", -2.35, -2.36, 1.57]]}}}, "notes": {"on all the methods": ["Charges from +2 to −2 were calculated, in a supercell of 72 atoms whose images lie 9.5 Å apart. There, at one mean-value k-point, away from Γ, VASP relaxed 61 defect structures with PBEsol, and then, with r²SCAN, the best at each charge that the defect held. A relaxation stops, often at its first step in the second functional, once it is predicted to gain under 4 meV more in the first or 8 meV in the second (16 after its first step), and that gain is counted. One that runs out of steps may have up to 50 meV left. The size correction (after Kumagai and Oba) uses a static permittivity of 9.6 to 12.0 by axis. Of the structures in PBEsol, 32 began from random distortions, at charges of +2, +1, −1 and −2, and 23 of these came to no usable end. Where PBEsol left other forms near the best there, the lowest few were relaxed in r²SCAN too. Last, six in PBEsol began from the best structure of a nearby charge. That stage found no clearly lower state that is counted. After all that, one more structure was supplied, since other runs of ours suggested a lower state or a further stable charge. At +2 there was one that we had relaxed from HSE06's structure in a first pass. That one was relaxed in r²SCAN in the first supercell and, if it was sound there, in the larger one, which decides. That lowered r²SCAN's own state by 0.84 eV at +2. No such find was supplied at other charges, whose changes in the larger supercell stay as they were.", "Only the nearest neighbours are listed, so longer bonds may be left out.", "Every value leaves out spin–orbit coupling, which in r²SCAN hardly changes the host's gap.", "The host was relaxed with its symmetry kept. On a coarser k-mesh that both codes took, VASP's gap with the supercell's PAW files differs from our DFT code's in HSE06 by −0.016 eV (−0.5%), and in DD-RSH-CAM by −0.038 eV (−0.9%).", "DD-RSH-CAM's share of exact exchange comes from the electronic permittivity in r²SCAN, and wasn't made self-consistent. Fitted to the screening in the random-phase approximation on r²SCAN's bands, its inverse range is 1.46 Å⁻¹.", "The search can still miss a lower structure. In 91 settled defects of a random sample, twelve further random starting structures at each charge that they held lowered the least energy at some Fermi level by over 0.1 eV in 11, in r²SCAN's first supercell. The median of those falls was 0.4 eV (17% of the gap), and the largest 1.9 eV. Counting unstable charges too, 27 of 424 states fell by over 0.1 eV. This record's values include no such further random structures.", "To scale any error here, 0.1 eV is 3.5% of this crystal's gap in HSE06. The tests and other runs of ours that the methods' notes cite mostly used earlier builds of the programs."], "on r²SCAN": ["Aligned by the mean electrostatic potential, HSE06's valence-band top lies 0.92 eV below r²SCAN's, and its conduction-band bottom 0.13 eV above r²SCAN's, whose gap is 1.80 eV with the supercell's settings. Unless it is said below, a deep level stays put while those edges move, so its depth changes by that edge's shift.", "With r²SCAN, VASP also relaxed the states that are stable or nearly so in a larger supercell, of 144 atoms whose images lie 13.5 Å apart, and corrected them likewise. That changed their energies by +0.02 eV at +2, −0.03 eV at +1, −0.01 eV at 0, −0.02 eV at −1, −0.06 eV at −1 with the hole trapped and +0.08 eV at −2. The results include those changes, while the structures are the first cell's. Any other charge takes the change of the nearest one that was repeated without a trapped carrier. Counting from the valence-band top, the first cell alone gave (+2/+1) at 0.53 eV; (+1/−1) at 0.74 eV; (−1/−2) at 1.53 eV. Not all of that is settled. A still larger cell might move (−1/−2) by up to as much again, either way.", "The level (+1/−1) isn't settled, since if the localised hole comes out too deep, it comes out too near the valence band. The crossing (+1/−2) doesn't depend on that, and lies 1.04 eV above the valence-band top. At the level (−1/−2) the hole is localised on a single Zn (one with 6 O neighbours). Its energy is taken from the orbital that it empties, in the distorted cell with that orbital filled, since r²SCAN would spread it out, and moves with the valence-band top from r²SCAN to HSE06.", "At a charge of −2, it has 6 O at 2.06 to 2.10 Å, where Sn had 6 O at 2.06 Å. At a charge of +1, with one unpaired electron and 51% of the atoms' spin on two O, it has 5 O at 1.91 to 2.10 Å, where Sn had 6 O at 2.06 Å (of which 1 O is now 2.44 Å away), and lies 0.3 Å off the site, and one O atom has moved 1.3 Å off its site, and two O have formed a bond of 1.43 Å. At a charge of +2, with two unpaired electrons and 82% of the atoms' spin on three O, it has 3 O at 1.87 to 1.90 Å, where Sn had 6 O at 2.06 Å (of which 3 O are now 2.39 to 2.64 Å away), and lies 0.8 Å off the site, and one O atom has moved 1.3 Å off its site, and two O have formed a bond of 1.33 Å. At a charge of −1 the defect has the localised hole. 37% of its orbital is on one Zn, with 47% in all on four O nearby. The Zn's 6 bonds to O, of 2.06 to 2.10 Å, change by between −0.09 and +0.01 Å.", "The following capture's numbers are only for information, and aren't settled, since the carrier is loosely trapped, and in an earlier test in GaN such a one's emission came out 0.8 eV too low, or 23% of its gap. At a charge of −1 the defect can capture an electron from the conduction-band bottom, which frees 1.21 eV. The atoms then move, by 1.1 amu^½ Å in mass-weighted distance, and give 0.59 eV to phonons, so the emission peaks at 0.61 eV. That relaxation includes its change of −0.08 eV from the first supercell to the larger one in r²SCAN, since that cell changed the two charges' energies unequally. Of the first supercell's 0.67 eV, 0.31 eV is the correction for the cell's size, mostly for the ions' polarisation beyond it. The motion and its forces are only those within the cell. By the forces that set off that motion, the phonons' mean energy is 69 meV, and so the Huang–Rhys factor is 8.6. That makes the band 0.48 eV wide at half its height in the cold, and 0.51 eV at 300 K. The two states' parabolas cross 0.16 eV up, which is the classical barrier to capture without light. Any error in HSE06's gap passes into these energies.", "At a charge of +2 the last hole lies on the host, is repelled by the defect, and is bound by less than the valence-band top moves from r²SCAN to HSE06, so that charge isn't counted. By this method a hole also traps itself in the perfect crystal, by 0.19 eV, so no more than the rest of its depth binds it to the defect. Whether a charge more positive than +1 is stable isn't known, since that turns on an energy that this method can't give.", "These numbers aren't settled, and are only for information. With the Fermi level at the valence-band top, the formation energy came out at 3.29 eV at a charge of +2 and 5.08 eV at 0. Counted from the valence-band top, the runs put the level (+2/+1) at 0.48 eV and the level (+1/−1) at 0.74 eV.", "O₂ is taken as no richer than at 1000 K and 1 bar, and all else is at 0 K.", "In GaN, two holes that spread as far over their neighbours as this one still came out about 0.2 eV too deep, or 6% of its gap, in the larger supercell. HSE06 often makes so wide a gap too narrow, by a few tenths of an eV or, in the widest, by over 2 eV, so levels may lie further from one edge or both than is given, and one just inside the true gap may be missed. The edges' error also passes into the formation energies of charged states, and of those with a shallow or localised carrier.", "The chemical potentials rest on energies at 0 K in r²SCAN, by our DFT code, of the elements, the host and any competing phases, each relaxed within its symmetry and searched for lower magnetic states in small cells. Those phases were picked from lists of known and predicted crystals by earlier calculations and learned potentials' estimates, so one may have been missed. Unmeasured cells that seem to be only the host with a little of the guest weren't counted.", "Between the charges +2 and +1 this Zn's Bader charge changes by only 0.08 e, so the carriers that make that difference probably lie mostly on the host's atoms.", "Between the charges +1 and −2 this Zn's Bader charge changes by only 0.02 e, so the carriers that make that difference probably lie mostly on the host's atoms."], "on HSE06": ["Our DFT code then relaxed the perfect cell and nine of the defect's structures in HSE06, on the same lattice. The perfect cell's atoms hardly moved. The valence-band top and the gap of 2.86 eV are HSE06's by our DFT code for the crystal's own cell, whose atoms were relaxed likewise, but on a k-mesh and with its symmetry kept. That widened the gap by 0.01 eV.", "A charge of +2 isn't counted, since in r²SCAN the last carrier at +2 lies on the host, and is repelled by the defect.", "At each structure's end our DFT code searched for a lower electronic state, with the net spin free. The atoms were held in that search, so it can miss a state that is lower only once they have moved. For the states that count it found none more than 0.03 eV lower.", "At a charge of 0 the defect was also relaxed from the structure and spin that it has in DD-RSH-CAM, which gave no clearly lower state that it holds tightly. Last, this hybrid relaxed the defect straight from each supplied structure. At +2 that gave no clearly lower state that is counted.", "With r²SCAN, VASP also relaxed the states that are stable or nearly so in a larger supercell, of 144 atoms whose images lie 13.5 Å apart, and corrected them likewise. That changed their energies by +0.02 eV at +2, −0.03 eV at +1, −0.01 eV at 0, −0.06 eV at −1 and +0.08 eV at −2. HSE06 wasn't run in that cell, and its energies at those charges are given the same changes. A still larger cell might move a level by up to as much again, either way. Any other charge takes the change of the nearest one that was repeated without a trapped carrier. Where its own hole is spread and not trapped, that state takes the change of the one without it.", "As the Fermi level rises through the gap, the defect's charge seems to go from +2 to +1, then −1, then −2. (+2/+1) isn't settled, and came out 0.51 eV above the valence-band top and 2.36 eV below the conduction-band bottom. (+1/−1) lies 1.07 eV above the valence-band top and 1.79 eV below the conduction-band bottom. It takes more than one electron at once, but there the charge 0 lies 0.04 eV higher, so near that a negative U isn't shown. (−1/−2) lies 1.10 eV above the valence-band top and 1.76 eV below the conduction-band bottom.", "Counting from the valence-band top, the study from r²SCAN's energies, in HSE06's gap of 2.85 eV on r²SCAN's structure, has (+2/+1) at 0.48 eV; (+1/−1) unsettled at 0.74 eV; (−1/−2) at 1.65 eV. That study's energy at a charge of −1 isn't plain r²SCAN's, whose self-interaction tends to spread a carrier. The trapped hole's energy is taken from its orbital, as calculated in the same structure without that carrier. Not all of that study's levels are settled.", "At a charge of −2, it has 6 O at 2.09 to 2.12 Å, where Sn had 6 O at 2.06 Å. At a charge of −1, with one unpaired electron and 85% of the atoms' spin on four O and one Zn, it has 6 O at 2.05 to 2.10 Å, where Sn had 6 O at 2.06 Å. At a charge of +1, with one unpaired electron and 85% of the atoms' spin on two O, it has 5 O at 1.89 to 2.21 Å, where Sn had 6 O at 2.06 Å (of which 1 O is now 2.51 Å away), and lies 0.5 Å off the site, and one O atom has moved 1.4 Å off its site, and two O have formed a bond of 1.31 Å. At a charge of +2, with two unpaired electrons and 89% of the atoms' spin on three O, it has 3 O at 1.87 to 1.90 Å, where Sn had 6 O at 2.06 Å (of which 3 O are now 2.42 to 2.66 Å away), and lies 0.8 Å off the site, and one O atom has moved 1.4 Å off its site, and two O have formed a bond of 1.30 Å.", "The defect's own relaxation in HSE06 gained 0.95 eV at +2, 0.40 eV at +1, 0.05 eV at 0, 0.05 eV at −1 and 0.03 eV at −2. With self-interaction taken out, the study in r²SCAN traps a hole 1.65 eV from the valence-band top, at a charge of −1. Methods can differ by half an eV or more on such a carrier, even on one structure.", "The following capture's numbers are only for information, and aren't settled, since one of its two states isn't counted as stable. At a charge of +1 the defect can capture an electron from the conduction-band bottom, which frees 1.75 eV. The atoms then move, by 3.1 amu^½ Å in mass-weighted distance, and give 1.52 eV to phonons, so the emission peaks at 0.23 eV. Of that relaxation, 0.30 eV is the correction for the cell's size, mostly for the ions' polarisation beyond it. The motion and its forces are only those within the cell. By the forces that set off that motion, the phonons' mean energy is 92 meV, and so the Huang–Rhys factor is 17. That makes the band 0.88 eV wide at half its height in the cold, and 0.91 eV at 300 K. The two states' parabolas cross 0.01 eV up, which is the classical barrier to capture without light. Any error in HSE06's gap passes into these energies. This capture is at the level (+1/0), 1.11 eV above the valence-band top and 1.75 eV below the conduction-band bottom. That isn't among the levels above, since the state at a charge of 0 misses being stable by 0.04 eV where it comes nearest. In that state, it has 5 O at 1.95 to 2.22 Å, where Sn had 6 O at 2.06 Å (of which 1 O is now 2.40 Å away), and lies 0.4 Å off the site, and one O atom has moved 1.1 Å off its site, and two O have formed a bond of 1.48 Å.", "HSE06 often makes so wide a gap too narrow, by a few tenths of an eV or, in the widest, by over 2 eV, so levels may lie further from one edge or both than is given, and one just inside the true gap may be missed.", "The search can miss holes that are trapped on separate anions, and the hybrid was given a further start for them only where its notes say so, on one choice of atoms. So a state with several holes may lie lower than any here, by some tenths of an eV or more, which would move or add levels on the valence band's side."], "on DD-RSH-CAM": ["Our DFT code then relaxed the perfect cell and nine of the defect's structures in DD-RSH-CAM, on the same lattice. The perfect cell's atoms moved by up to 0.01 Å, which gained 0.02 eV, and the defect's structures were given the same moves beforehand. The valence-band top and the gap of 4.14 eV are DD-RSH-CAM's by our DFT code for the crystal's own cell, whose atoms were relaxed likewise, but on a k-mesh and with its symmetry kept. That widened the gap by 0.02 eV. DD-RSH-CAM's share of exact exchange falls from 100% at short range to 24% at long range, which is the inverse of the crystal's electronic permittivity, and is half way between at 0.3 Å.", "A charge of +2 isn't counted, since in r²SCAN the last carrier at +2 lies on the host, and is repelled by the defect.", "At each structure's end our DFT code searched for a lower electronic state, with the net spin free. The atoms were held in that search, so it can miss a state that is lower only once they have moved. For the states that count it found none more than 0.03 eV lower.", "At a charge of 0 the defect was also relaxed from the structure and spin that it has in HSE06, which gave no clearly lower state that it holds tightly. Last, this hybrid relaxed the defect straight from each supplied structure. At +2 that gave no clearly lower state that is counted.", "With r²SCAN, VASP also relaxed the states that are stable or nearly so in a larger supercell, of 144 atoms whose images lie 13.5 Å apart, and corrected them likewise. That changed their energies by +0.02 eV at +2, −0.03 eV at +1, −0.01 eV at 0, −0.06 eV at −1 and +0.08 eV at −2. DD-RSH-CAM wasn't run in that cell, and its energies at those charges are given the same changes. A still larger cell might move a level by up to as much again, either way. Any other charge takes the change of the nearest one that was repeated without a trapped carrier. Where its own hole is spread and not trapped, that state takes the change of the one without it.", "As the Fermi level rises through the gap, the defect's charge seems to go from +2 to 0, then −1, then −2. (+2/0) isn't settled, and came out 1.77 eV above the valence-band top and 2.37 eV below the conduction-band bottom. It takes more than one electron at once, but there the charge +1 lies 0.08 eV higher, so near that a negative U isn't shown. (0/−1) lies 2.04 eV above the valence-band top and 2.10 eV below the conduction-band bottom. (−1/−2) lies 2.61 eV above the valence-band top and 1.54 eV below the conduction-band bottom.", "Counting from the valence-band top, the study from r²SCAN's energies, in HSE06's gap of 2.9 eV, has (+2/+1) at 0.48 eV; (+1/−1) unsettled at 0.74 eV; (−1/−2) at 1.65 eV. That puts (+2/+1) 2.38 eV and (−1/−2) 1.21 eV below HSE06's conduction-band bottom. That study's energy at a charge of −1 isn't plain r²SCAN's, whose self-interaction tends to spread a carrier. The trapped hole's energy is taken from its orbital, as calculated in the same structure without that carrier. Not all of that study's levels are settled.", "At a charge of −2, it has 6 O at 2.11 to 2.13 Å, where Sn had 6 O at 2.06 Å. At a charge of −1, with one unpaired electron and 91% of the atoms' spin on one O, it has 6 O at 2.03 to 2.24 Å, where Sn had 6 O at 2.06 Å. At a charge of 0, with two unpaired electrons and 91% of the atoms' spin on two O, it has 6 O at 1.96 to 2.30 Å, where Sn had 6 O at 2.06 Å, and lies 0.3 Å off the site. At a charge of +2, with two unpaired electrons and 76% of the atoms' spin on two O, it has 3 O at 1.88 Å, where Sn had 6 O at 2.06 Å (of which 3 O are now 2.47 to 2.75 Å away), and lies 0.9 Å off the site, and one O atom has moved 1.5 Å off its site, and two O have formed a bond of 1.29 Å.", "The defect's own relaxation in DD-RSH-CAM gained 1.41 eV at +2, 0.74 eV at +1, 1.70 eV at 0, 0.86 eV at −1 and 0.09 eV at −2. With self-interaction taken out, the study in r²SCAN traps a hole 1.65 eV from the valence-band top, at a charge of −1. Methods can differ by half an eV or more on such a carrier, even on one structure.", "At a charge of 0 the defect can capture an electron from the conduction-band bottom, which frees 2.10 eV. The atoms then move, by 2.9 amu^½ Å in mass-weighted distance, and give 1.30 eV to phonons, so the emission peaks at 0.80 eV. Of that relaxation, 0.33 eV is the correction for the cell's size, mostly for the ions' polarisation beyond it. The motion and its forces are only those within the cell. By the forces that set off that motion, the phonons' mean energy is 54 meV, and so the Huang–Rhys factor is 24. That makes the band 0.62 eV wide at half its height in the cold, and 0.71 eV at 300 K. The two states' parabolas cross 0.12 eV up, which is the classical barrier to capture without light. Any error in DD-RSH-CAM's gap passes into these energies. Stiff modes rule the phonons' mean energy, so the Huang–Rhys factor is a lower bound. This hybrid's light, as it's calculated here, wasn't checked against measurement.", "In our tests on oxides of Zn, Cd or main-group metals, DD-RSH-CAM's gap was usually wider than the measured one, in nine of them by 0.7 eV on average. So this gap may be too wide, and levels may lie nearer one edge or both than is given.", "The search can miss holes that are trapped on separate anions, and the hybrid was given a further start for them only where its notes say so, on one choice of atoms. So a state with several holes may lie lower than any here, by some tenths of an eV or more, which would move or add levels on the valence band's side."]}, "run_times": ["HSE06 single point, with a search for lower states, in our DFT code (72 atoms): 282 s on 8 vCPUs (AMD EPYC).", "HSE06 relaxation, with a search for lower states, in our DFT code, 2 runs (72 atoms): 135 to 1,062 s each on 8 vCPUs (AMD EPYC).", "HSE06 band edges of the host in our DFT code (6 atoms): 7 s on 16 vCPUs (AMD EPYC).", "HSE06 relaxation of the host's own cell in our DFT code (6 atoms): 16 s on 8 vCPUs (AMD EPYC).", "HSE06 band edges of the host in our DFT code (6 atoms): 15 s on 8 vCPUs (AMD EPYC).", "HSE06 relaxation, with a search for lower states, in our DFT code, 8 runs (72 atoms): 13 to 54 s each on one H200.", "DD-RSH-CAM single point, with a search for lower states, in our DFT code (72 atoms): 334 s on 8 vCPUs (AMD EPYC).", "DD-RSH-CAM relaxation, with a search for lower states, in our DFT code, 4 runs (72 atoms): 217 to 2,255 s each on 8 vCPUs (AMD EPYC, Intel Xeon).", "DD-RSH-CAM band edges of the host in our DFT code (6 atoms): 11 s on 16 vCPUs (AMD EPYC).", "DD-RSH-CAM relaxation of the host's own cell in our DFT code (6 atoms): 16 s on 8 vCPUs (AMD EPYC).", "DD-RSH-CAM band edges of the host in our DFT code (6 atoms): 15 s on 8 vCPUs (AMD EPYC).", "DD-RSH-CAM relaxation, with a search for lower states, in our DFT code, 7 runs (72 atoms): 21 to 78 s each on one H200.", "HSE06 single point, with a search for lower states, in our DFT code (72 atoms): 9 s on one H200.", "DD-RSH-CAM single point, with a search for lower states, in our DFT code (72 atoms): 34 s on one H200.", "HSE06 single point of a reference in our DFT code, 2 runs (2 atoms): 22 to 28 s each on 8 vCPUs (AMD EPYC).", "r²SCAN single point, with a search for lower states, in our DFT code, 5 runs (72 atoms): 32 to 373 s each on 8 vCPUs (AMD EPYC, Intel Xeon).", "r²SCAN single point of a reference in our DFT code, 2 runs (2 atoms): 3 to 6 s each on 8 vCPUs (AMD EPYC)."]}